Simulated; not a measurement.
{"formula": "ZnTe", "space_group": "P6_3mc", "property": "Bader charges", "method": {"name": "r²SCAN+rVV10, with Bader's analysis of the density", "program": "our DFT code", "known_error": "In our tests on over 100 crystals, our DFT code's and VASP's mean charges of an element differed by 0.01 e in the median, and by about 0.3 e at most, in perchlorates, where our DFT code's match a calculation with all the electrons."}, "notes": ["A Bader charge is not an oxidation state: in a salt it's usually smaller, and in an alloy it also counts how the atoms share the space.", "Our own script averages the atoms' charges, and gives any maximum of the density on a bond between two like atoms of a non-metal or metalloid to those atoms.", "The values leave out spin–orbit coupling.", "The remaining notes are on the crystal's structure and ground state.", "A real form can lie above another if it is made at high pressure or temperature. DFT can also misrank two forms, as r²SCAN puts rutile above anatase, and hcp Co above bcc.", "The gap in r²SCAN+rVV10 is typically 20 to 30% too narrow, by our tests.", "With spin–orbit coupling a gap in r²SCAN+rVV10 is usually too narrow, so it needn't be nearer the real one than the gap without."], "values": {"mean_charges_e": {"Zn": 0.6, "Te": -0.6}, "mean_basin_volumes_Å3": {"Zn": 16.8, "Te": 39.5}}, "structure": {"cell": {"a": 4.288, "c": 7.066}, "sites": [["Zn", "2b", "1/3", "2/3", 0], ["Te", "2b", "1/3", "2/3", 0.3732]], "relaxed_in": "r²SCAN+rVV10", "starting_structure": "a measured one from the Crystallography Open Database"}, "ground_state": {"method": "r²SCAN+rVV10", "program": "our DFT code", "energy_above_hull_meV_per_atom": 6, "magnetic_order": "none"}, "notes_on_the_results": {"notes": ["The remaining notes are on the crystal's structure and ground state.", "The crystal lies 6 meV per atom above another structure of this formula, a measured one (COD 1523214) in space group F-43m."]}, "run_times": {"this_property": ["Our DFT code, r²SCAN+rVV10 single point with Bader charges (4 atoms, 486 k-points): 13 s on 4 vCPUs (AMD EPYC)."]}}